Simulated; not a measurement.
{"formula": "ScMn4P2", "space_group": "P4_2/mnm", "property": "magnetic ground state among collinear orders", "method": {"name": "r²SCAN", "program": "dft", "known_error": "On metals of V to Ni other than oxides and halides in our tests, it told rightly whether a magnet has a net moment or is an antiferromagnet in 82 of 96, made strong magnets' net moments 14% too large on average, and gave moments to 13 of 22 that have no magnetic order. Its competing phases and elements may have used any of our builds. Put on one zero, their energies agreed within 0.13 meV per atom in nine of ten, but about one magnetic run in fifty ended in another state."}, "notes": ["The moments are spins alone, and a site's is that within a sphere whose radius is about 0.4 of its atom's shortest bond.", "Plain r²SCAN's moments in the antiferromagnetic metals that we tested were about right where the measured ones are large, but 1 to 2 μB too high where those are about 2 μB or less. Plain r²SCAN also gives moments, small or large, to many metals that have no magnetic order."], "caution": "Some of these results are doubtful; see the notes after them.", "values": {"magnetic_order": "antiferromagnetic", "kind_of_order_is_decided_in_this_method": true, "net_moment_μB_per_formula_unit": 0.0, "site_moments_μB": {"Sc": [0.14, -0.14], "Mn": [2.71, -2.71]}, "list_of_orders": [{"order": "the ground state's order (spins opposed in none of the Mn–Mn pairs at 2.55 Å, none at 2.59 Å and all at 2.61 Å)", "energy_meV_per_magnetic_atom": -269}, {"order": "spins opposed in half of the Mn–Mn pairs at 2.55 Å, all at 2.59 Å and half at 2.61 Å", "energy_meV_per_magnetic_atom": -210}, {"order": "spins opposed in all of the Mn–Mn pairs at 2.55 Å, none at 2.59 Å and none at 2.61 Å", "energy_meV_per_magnetic_atom": -161}, {"order": "spins opposed in none of the Mn–Mn pairs at 2.55 Å, all at 2.59 Å and half at 2.61 Å", "energy_meV_per_magnetic_atom": -144}, {"order": "parallel spins", "energy_meV_per_magnetic_atom": 0}]}, "structure": {"cell": {"a": 7.141, "c": 3.716}, "sites": [["Sc", "2a", 0, 0, 0], ["Mn", "8i", 0.1577, 0.5899, 0], ["P", "4f", 0.2938, 0.2938, 0]], "relaxed_in": "r²SCAN", "starting_structure": "a calculated one, made by putting other elements into a structure from the Materials Project or the Crystallography Open Database and relaxing it with the learned potential PET-OMat"}, "ground_state": {"method": "r²SCAN", "program": "dft", "energy_above_hull_meV_per_atom": 40}, "notes_on_the_results": {"notes": ["By their coarse meshes of k-points, the list's energies can be several meV off.", "Spins are parallel out to 2.59 Å, and opposed in all of the Mn–Mn pairs at 2.61 Å and in none at 3.72 Å. The spins form alternating (001) layers, 1.9 Å apart.", "This is the lowest state found from 51 collinear starts. The list's distances and energies, per Mn, are from rougher runs with fewer k-points, on one structure close to the final one. With the two compared states relaxed and with the full k-points, this state lies 148 meV per Mn below parallel spins. The list leaves out further states, from −133 up."]}}